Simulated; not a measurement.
{"formula": "Sr2Cu2Si", "space_group": "C2/c", "property": "electric field gradients and quadrupole couplings", "method": {"name": "r²SCAN", "program": "dft", "known_error": "In our tests on 74 crystals, 83 quadrupole couplings of various elements lay typically 10% from the measured ones, and within 25% four times in five, though small ones can be far off."}, "notes": ["The gradients are for atoms at rest. Vzz is the tensor's principal value of largest size. A coupling is the size of eQVzz/h, for the isotope's tabulated quadrupole moment Q (Stone, IAEA, INDC(NDS)-0833, 2021)."], "caution": "Some of these results are doubtful; see the notes after them.", "structure": {"cell": {"a": 9.945, "b": 5.857, "c": 7.996, "beta": 102.18}, "sites": [["Sr", "8f", 0.1562, 0.1127, 0.1581], ["Cu", "8f", 0.1101, 0.3915, 0.5007], ["Si", "4e", 0, 0.623, 0.25]], "relaxed_in": "r²SCAN", "starting_structure": "a calculated one from the Alexandria database"}, "values": {"sites": {"Sr": {"Vzz_1e21_V_per_m2": 3.91, "asymmetry": 0.77, "isotope": "87Sr", "quadrupole_coupling_size_MHz": 28.8, "highest_NQR_line_MHz": 4.57}, "Cu": {"Vzz_1e21_V_per_m2": 8.38, "asymmetry": 0.15, "Vzz_axis": "at 89° to its shortest bond (to Si)", "isotope": "63Cu", "quadrupole_coupling_size_MHz": 44.6, "highest_NQR_line_MHz": 22.4}, "Si": {"Vzz_1e21_V_per_m2": -0.54, "asymmetry": 0.34}}}, "ground_state": {"method": "r²SCAN", "program": "dft", "energy_above_hull_meV_per_atom": 73, "magnetic_order": "none"}, "notes_on_the_results": {"notes": ["By Löwdin's projections, Cu's d orbitals hold 9.75 electrons, and dxy + dx²−y² − (dxz + dyz)/2 − dz² is −0.01, with z along the axis of Vzz. These counts move charge from anions to cations, so they compare only between sites with like neighbours, and to about 0.03 electron. A positive imbalance makes Vzz more positive, but uneven p orbitals, which aren't counted, often outweigh it.", "At Sr and Si, a coarser mesh of k-points may change the gradient by up to a quarter, or by 0.04 × 10²¹ V/m² where it is small."]}, "run_times": {"this_property": ["r²SCAN single point with electric field gradients, 2 runs (10 atoms): 19 s (847 k-points) and 35 s (1,764 k-points) on 16 vCPUs (AMD EPYC).", "r²SCAN single point (10 atoms, 405 k-points): 17 s on 16 vCPUs (AMD EPYC).", "Together these used 19 vCPU-minutes."]}}